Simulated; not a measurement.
{"formula": "K2Pb2USe6", "space_group": "C2/m", "property": "electric field gradients and quadrupole couplings", "method": {"name": "r²SCAN+rVV10", "program": "dft", "known_error": "In our tests on 74 crystals, 83 quadrupole couplings of various elements lay typically 10% from the measured ones, and within 25% four times in five, though small ones can be far off."}, "notes": ["The gradients are for atoms at rest. Vzz is the tensor's principal value of largest size. A coupling is the size of eQVzz/h, for the isotope's tabulated quadrupole moment Q (Stone, IAEA, INDC(NDS)-0833, 2021). A site's number counts its element's sites in the structure's order. The gradients are calculated with harder PAW data than usual, which can change the gradients at elements other than U by about a tenth.", "Spin–orbit coupling is left out, which can move the gradients at and beside Pb and U. In our tests it moved some heavy elements' by next to nothing, and Bi's in Bi₂Se₃ by over half.", "The remaining notes are on the crystal's structure and ground state.", "Without spin–orbit coupling, the gap in r²SCAN+rVV10 of a compound of Pb, Bi or Po can be far wider than the real one, as it is in PbTe and Bi₂Te₃.", "With spin–orbit coupling a gap in r²SCAN+rVV10 is usually too narrow, so it needn't be nearer the real one than the gap without."], "caution": "Some of these results are doubtful; see the notes after them.", "structure": {"cell": {"a": 7.486, "b": 12.681, "c": 7.935, "beta": 109.35}, "sites": [["K", "4g", 0, 0.1787, 0], ["Pb", "4h", 0, 0.3319, 0.5], ["U", "2c", 0, 0, 0.5], ["Se", "4i", 0.2203, 0, 0.2929], ["Se", "8j", 0.2249, 0.1499, 0.7097]], "relaxed_in": "r²SCAN+rVV10", "starting_structure": "a calculated one from the Alexandria database"}, "values": {"sites": {"K": {"Vzz_1e21_V_per_m2": -0.9, "asymmetry": 0.68, "isotope": "39K", "quadrupole_coupling_size_MHz": 1.31, "highest_NQR_line_MHz": 0.704}, "Pb": {"Vzz_1e21_V_per_m2": 4.97, "asymmetry": 0.93}, "U": {"Vzz_1e21_V_per_m2": 5.67, "asymmetry": 0.73, "Vzz_axis": "at 53° to its shortest bond (to Se)"}, "Se1": {"Vzz_1e21_V_per_m2": -6.61, "asymmetry": 0.36}, "Se2": {"Vzz_1e21_V_per_m2": -7.43, "asymmetry": 0.38}}}, "ground_state": {"method": "r²SCAN+rVV10", "program": "dft", "energy_above_hull_meV_per_atom": 57, "magnetic_order": "none"}, "notes_on_the_results": {"notes": ["Where the asymmetry is near 1, Vzz's sign and axis say little."]}, "run_times": {"this_property": ["r²SCAN+rVV10 single point with electric field gradients (11 atoms, 5×5×5 k-mesh, 800 eV cutoff): 48 s on 16 vCPUs (AMD EPYC)."]}}